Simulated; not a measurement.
{"formula": "KTaF6", "space_group": "Fm-3m", "property": "relaxed structure and formation energy", "method": {"name": "r²SCAN", "program": "dft", "known_error": "On oxides and halides in our tests, it missed measured formation enthalpies by 0.07 eV per atom and volumes by 1% on average. Its competing phases and elements may have used any of our builds. Put on one zero, their energies agreed within 0.13 meV per atom in nine of ten, but about one magnetic run in fifty ended in another state."}, "notes": ["DFT took every step of the relaxation. No distortion of lower symmetry was looked for, except any that an order of spins or orbitals brings, so the crystal may be unstable against one.", "The values with spin–orbit coupling rest on a further run, with no atom moved. All the others leave it out.", "The hull is built from a list of measured and predicted phases of these elements, in the same method. Most of those were relaxed by a learned potential and then loosely by DFT, which in a few left the potential's cell as it was.", "In our tests the cohesive energies of 22 transition metals missed by 0.4 eV per atom on average, and a compound carries its elements' errors in proportion.", "The formation energy is relative to bcc K, bcc Ta and F₂ molecules.", "The gap of a halide in r²SCAN is typically 25 to 35% too narrow, by our tests.", "With spin–orbit coupling a gap in r²SCAN is usually too narrow, so it needn't be nearer the real one than the gap without."], "caution": "Some of these results are doubtful; see the notes after them.", "structure": {"cell": {"a": 9.101}, "sites": [["K", "4a", 0, 0, 0], ["Ta", "4b", 0.5, 0.5, 0.5], ["F", "24e", 0.2905, 0, 0]], "relaxed_in": "r²SCAN", "before_relaxation": {"source": "a guess, made by putting other elements into another crystal's structure, and relaxing or resizing it with learned potentials", "space_group": "R-3", "cell": {"a": 6.028, "c": 16.637}, "sites": [["K", "3a", 0, 0, 0], ["Ta", "3b", 0, 0, 0.5], ["F", "18f", 0.0485, 0.4479, 0.233]]}}, "values": {"formation_energy_eV_per_atom": -3.5, "energy_above_hull_meV_per_atom": 13, "cohesive_energy_eV_per_atom": 5.26, "band_gap_eV": 7.26, "gap_is_direct": true, "least_direct_gap_eV": 7.26, "density_g_per_cm3": 2.94, "volume_Å3_per_atom": 23.56, "magnetic_order": "none", "formation_energy_with_spin_orbit_eV_per_atom": -3.498, "band_gap_with_spin_orbit_eV": 7.1, "least_direct_gap_with_spin_orbit_eV": 7.1, "dimensions_of_bonding": 3, "is_polar": false, "nearest_neighbours_Å": {"Ta–F": 1.91, "K–F": 2.64}, "neighbours": {"K": "6 F at 2.64 Å [KF₆ octahedron]", "Ta": "6 F at 1.91 Å [TaF₆ octahedron]", "F": "1 Ta at 1.91 Å and 1 K at 2.64 Å"}, "lowest_mixture_of_other_formulas": [{"formula": "K2TaF7", "space_group": "P2_1/c", "share_of_atoms": 0.625, "formation_energy_eV_per_atom": -3.473, "structure_is_from": "the Materials Project"}, {"formula": "TaF5", "space_group": "C2/m", "share_of_atoms": 0.375, "formation_energy_eV_per_atom": -3.468, "structure_is_from": "the Materials Project"}], "energy_above_that_mixture_meV_per_atom": -29}, "notes_on_the_results": {"notes": ["The crystal's relaxation began in space group R-3 with 8 atoms in the primitive cell, and ended within 0.03 Å of the higher symmetry of space group Fm-3m.", "Started from a learned potential's guess instead, DFT relaxes the crystal into another form, which isn't clearly lower.", "The crystal lies 13 meV per atom above another structure of this formula, one from the Materials Project in space group P4_2/mcm. That structure has a formation energy of −3.513 eV per atom and 16.7 Å³ per atom, and is listed with 16 atoms in its primitive cell. On its own mesh of k-points, that structure's gap is 7.1 eV in r²SCAN.", "No moments survive from a start with parallel spins.", "The band gap is direct, at Γ."]}, "run_times": {"relaxation_and_ground_state": ["The learned potential PET-MAD, first guess at the structure, which DFT may not use (8 atoms): 18 s on 4 vCPUs (AMD EPYC).", "r²SCAN single point, 4 runs (8 atoms): from 4 s (3×3×3 k-mesh) to 11 s (4×4×4 k-mesh, spin-polarised) on 4 vCPUs (Intel Xeon), summing to 34 s.", "r²SCAN relaxation, 4 runs (8 atoms): from 6 s (4×4×4 k-mesh, 2 steps) to 27 s (4×4×4 k-mesh, 10 steps) on 4 vCPUs, summing to 65 s.", "r²SCAN relaxation (8 atoms, 6×6×6 k-mesh, 2 steps): 5 s on 16 vCPUs (AMD EPYC).", "r²SCAN single point with band energies, 2 runs (8 atoms, 4×4×4 k-mesh): 6 s (bands at 3 k-points) and 20 s (bands at 80 k-points) on 4 vCPUs (Intel Xeon).", "r²SCAN+SOC single point with band energies (8 atoms, 3×3×3 k-mesh, bands at 6 k-points): 7 s on 4 vCPUs (Intel Xeon).", "r²SCAN+SOC single point with band energies (8 atoms, 3×3×3 k-mesh, with a search for the band edges over many further k-points): 4 s on 16 vCPUs (AMD EPYC).", "Together these used 12 vCPU-minutes."]}}